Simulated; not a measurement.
{"series": "On β-ZrF₄(100), GaL₃ hands one L to one Zr atom, and leaves with one of the surface's halogen atoms", "what_changes": "the ligand L", "about": "These values are gathered from the members' own records, and the series may have further members that aren't given here. A pair of members is compared in the methods that have both. The methods disagree on it if two put it in opposite orders, each by more than any stated margin, and it's otherwise too close to tell if one is within that margin. Signs are counted likewise. A percentage is null where the mean size is within the margin. Agreement between methods doesn't show that they're right.", "quantities": [{"quantity": "the barrier from the lowest earlier minimum on the surface to the saddle, in eV", "methods_and_checks": ["A model of a step in thermal atomic layer etching. Materials and reagents are varied systematically, so this pair needn't be a known or workable etch. A star marks what is bound to the surface. Each gas is the one written molecule, though some would condense or form dimers, as those of Al and Ga do strongly. Plane-wave PAW DFT on slabs in the DFT code, with no zero-point terms. A learned potential proposed the structures, r²SCAN+rVV10 converged them, and any other method is a single point on those. This sort missed our check against the temperatures at which chlorosilanes begin to exchange Cl for F on fluoride powders, which tests only an order. Over 14 cases, the path's highest point over the free reagent in r²SCAN+rVV10 put 16 of 22 like pairs (73%) in the measured order, where the mark was 75% and chance gives 50%. No other reagent or sort of surface was tested. Si(CH₃)₄, which doesn't react, lay above SiCl₄ on 5 of the 5 fluorides that have both values, where the mark was 5 of 6. No single step's measured barrier was found. RPBE has no dispersion term, so can put a state that dispersion binds, as it does a large adsorbed molecule, far too high. The methods' agreement is therefore also counted without it. A search with twice the effort and another seed led DFT to a highest saddle or a product over 0.1 eV lower in 8 of 28 repeated cases (by up to 1.19 eV), and to another sort of outcome in 3. On bare oxides alone, it found a lower one in 4 of 7. "], "members": [{"member": "CH₃", "note": "F* + Ga(CH₃)₃ → CH₃* + GaF(CH₃)₂. Ga goes to a terminal F of the same Zr atom. The Ga–F bond is already made at the path's start, and its forming may have a barrier. In r²SCAN+rVV10 this path's own products lie 1.8 eV above the saddle. Its own record lists a doubt.", "r²SCAN+rVV10": 0.18, "HSE06-D3(BJ)": 0.14, "rev-vdW-DF2": 0.17, "RPBE": 0.14, "ωB97M-V": 0.12}, {"member": "Cl", "note": "F* + GaCl₃ → Cl* + GaFCl₂. Ga goes to a terminal F of the same Zr atom. The Ga–F bond is already made at the path's start, and its forming may have a barrier. In r²SCAN+rVV10 this path's own products lie 1.5 eV above the saddle.", "r²SCAN+rVV10": 0.45, "HSE06-D3(BJ)": 0.53, "rev-vdW-DF2": 0.48, "RPBE": 0.56, "ωB97M-V": 0.48}, {"member": "NMe₂", "note": "F* + Ga(NMe₂)₃ → NMe₂* + GaF(NMe₂)₂. NMe₂ is dimethylamide. Ga goes to a bridging F of the same Zr atom. The Ga–F bond is already made at the path's start, and its forming may have a barrier. The path starts after a move of one of the surface's F, whose barrier is unknown. In r²SCAN+rVV10 this path's own products lie 1.8 eV above the saddle. Its own record lists a doubt.", "r²SCAN+rVV10": 0.77, "HSE06-D3(BJ)": 0.84, "rev-vdW-DF2": 0.75, "RPBE": 0.85}], "agreement": {"margin": 0.03, "all methods but RPBE": {"on_each_member's_sign": {"agree": 3, "disagree": 0}, "on_each_pair's_order": {"agree": 3, "disagree": 0}}, "all methods": {"on_each_member's_sign": {"agree": 3, "disagree": 0}, "on_each_pair's_order": {"agree": 3, "disagree": 0}}, "HSE06-D3(BJ) against r²SCAN+rVV10": {"on_each_member's_sign": {"agree": 3, "disagree": 0}, "on_each_pair's_order": {"agree": 3, "disagree": 0}, "mean_difference": 0.0367, "mean_absolute_difference_as_percent_of_the_mean_size": 13.6, "mean_absolute_difference_in_changes_between_members_as_percent_of_their_mean_size": 20.3}, "rev-vdW-DF2 against r²SCAN+rVV10": {"on_each_member's_sign": {"agree": 3, "disagree": 0}, "on_each_pair's_order": {"agree": 3, "disagree": 0}, "mean_difference": 0.0, "mean_absolute_difference_as_percent_of_the_mean_size": 4.3, "mean_absolute_difference_in_changes_between_members_as_percent_of_their_mean_size": 8.5}, "ωB97M-V against r²SCAN+rVV10": {"on_each_member's_sign": {"agree": 2, "disagree": 0}, "on_each_pair's_order": {"agree": 1, "disagree": 0}, "mean_difference": -0.015, "mean_absolute_difference_as_percent_of_the_mean_size": 14.3, "mean_absolute_difference_in_changes_between_members_as_percent_of_their_mean_size": 33.3}, "RPBE against r²SCAN+rVV10": {"on_each_member's_sign": {"agree": 3, "disagree": 0}, "on_each_pair's_order": {"agree": 3, "disagree": 0}, "mean_difference": 0.05, "mean_absolute_difference_as_percent_of_the_mean_size": 16.4, "mean_absolute_difference_in_changes_between_members_as_percent_of_their_mean_size": 25.4}}}, {"quantity": "the largest rise on the whole way from the reactants to the products, any desorption included, in eV", "methods_and_checks": ["A model of a step in thermal atomic layer etching. Materials and reagents are varied systematically, so this pair needn't be a known or workable etch. A star marks what is bound to the surface. Each gas is the one written molecule, though some would condense or form dimers, as those of Al and Ga do strongly. Plane-wave PAW DFT on slabs in the DFT code, with no zero-point terms. A learned potential proposed the structures, r²SCAN+rVV10 converged them, and any other method is a single point on those. This sort missed our check against the temperatures at which chlorosilanes begin to exchange Cl for F on fluoride powders, which tests only an order. Over 14 cases, the path's highest point over the free reagent in r²SCAN+rVV10 put 16 of 22 like pairs (73%) in the measured order, where the mark was 75% and chance gives 50%. No other reagent or sort of surface was tested. Si(CH₃)₄, which doesn't react, lay above SiCl₄ on 5 of the 5 fluorides that have both values, where the mark was 5 of 6. No single step's measured barrier was found. RPBE has no dispersion term, so can put a state that dispersion binds, as it does a large adsorbed molecule, far too high. The methods' agreement is therefore also counted without it. A search with twice the effort and another seed led DFT to a highest saddle or a product over 0.1 eV lower in 8 of 28 repeated cases (by up to 1.19 eV), and to another sort of outcome in 3. On bare oxides alone, it found a lower one in 4 of 7. "], "members": [{"member": "CH₃", "note": "F* + Ga(CH₃)₃ → CH₃* + GaF(CH₃)₂. Ga goes to a terminal F of the same Zr atom. The Ga–F bond is already made at the path's start, and its forming may have a barrier. In r²SCAN+rVV10 this path's own products lie 1.8 eV above the saddle. In r²SCAN+rVV10 it is the leaving molecule's desorption (with any later settling of the surface), after the exchange, from the most strongly bound state that a separate search found, into which no path was calculated. Along the path alone it's 2.02 eV. Its own record lists a doubt.", "r²SCAN+rVV10": 2.14, "HSE06-D3(BJ)": 2.02, "rev-vdW-DF2": 1.78, "RPBE": 1.15, "ωB97M-V": 2.14}, {"member": "Cl", "note": "F* + GaCl₃ → Cl* + GaFCl₂. Ga goes to a terminal F of the same Zr atom. The Ga–F bond is already made at the path's start, and its forming may have a barrier. In r²SCAN+rVV10 this path's own products lie 1.5 eV above the saddle.", "r²SCAN+rVV10": 1.92, "HSE06-D3(BJ)": 1.82, "rev-vdW-DF2": 1.55, "RPBE": 0.72, "ωB97M-V": 1.93}, {"member": "NMe₂", "note": "F* + Ga(NMe₂)₃ → NMe₂* + GaF(NMe₂)₂. NMe₂ is dimethylamide. Ga goes to a bridging F of the same Zr atom. The Ga–F bond is already made at the path's start, and its forming may have a barrier. The path starts after a move of one of the surface's F, whose barrier is unknown. In r²SCAN+rVV10 this path's own products lie 1.8 eV above the saddle. Its own record lists a doubt.", "r²SCAN+rVV10": 2.54, "HSE06-D3(BJ)": 2.22, "rev-vdW-DF2": 1.98, "RPBE": 0.95}], "agreement": {"margin": 0.03, "all methods but RPBE": {"on_each_member's_sign": {"agree": 3, "disagree": 0}, "on_each_pair's_order": {"agree": 3, "disagree": 0}}, "all methods": {"on_each_member's_sign": {"agree": 3, "disagree": 0}, "on_each_pair's_order": {"agree": 2, "disagree": 1}}, "HSE06-D3(BJ) against r²SCAN+rVV10": {"on_each_member's_sign": {"agree": 3, "disagree": 0}, "on_each_pair's_order": {"agree": 3, "disagree": 0}, "mean_difference": -0.18, "mean_absolute_difference_as_percent_of_the_mean_size": 8.2, "mean_absolute_difference_in_changes_between_members_as_percent_of_their_mean_size": 35.5}, "rev-vdW-DF2 against r²SCAN+rVV10": {"on_each_member's_sign": {"agree": 3, "disagree": 0}, "on_each_pair's_order": {"agree": 3, "disagree": 0}, "mean_difference": -0.43, "mean_absolute_difference_as_percent_of_the_mean_size": 19.5, "mean_absolute_difference_in_changes_between_members_as_percent_of_their_mean_size": 32.3}, "ωB97M-V against r²SCAN+rVV10": {"on_each_member's_sign": {"agree": 2, "disagree": 0}, "on_each_pair's_order": {"agree": 1, "disagree": 0}, "mean_difference": 0.005, "mean_absolute_difference_as_percent_of_the_mean_size": 0.2, "mean_absolute_difference_in_changes_between_members_as_percent_of_their_mean_size": 4.5}, "RPBE against r²SCAN+rVV10": {"on_each_member's_sign": {"agree": 3, "disagree": 0}, "on_each_pair's_order": {"agree": 2, "disagree": 1}, "mean_difference": -1.26, "mean_absolute_difference_as_percent_of_the_mean_size": 57.3, "mean_absolute_difference_in_changes_between_members_as_percent_of_their_mean_size": 96.8}}}, {"quantity": "the saddle's energy from the gas, in eV", "methods_and_checks": ["A model of a step in thermal atomic layer etching. Materials and reagents are varied systematically, so this pair needn't be a known or workable etch. A star marks what is bound to the surface. Each gas is the one written molecule, though some would condense or form dimers, as those of Al and Ga do strongly. Plane-wave PAW DFT on slabs in the DFT code, with no zero-point terms. A learned potential proposed the structures, r²SCAN+rVV10 converged them, and any other method is a single point on those. This sort missed our check against the temperatures at which chlorosilanes begin to exchange Cl for F on fluoride powders, which tests only an order. Over 14 cases, the path's highest point over the free reagent in r²SCAN+rVV10 put 16 of 22 like pairs (73%) in the measured order, where the mark was 75% and chance gives 50%. No other reagent or sort of surface was tested. Si(CH₃)₄, which doesn't react, lay above SiCl₄ on 5 of the 5 fluorides that have both values, where the mark was 5 of 6. No single step's measured barrier was found. RPBE has no dispersion term, so can put a state that dispersion binds, as it does a large adsorbed molecule, far too high. The methods' agreement is therefore also counted without it. A search with twice the effort and another seed led DFT to a highest saddle or a product over 0.1 eV lower in 8 of 28 repeated cases (by up to 1.19 eV), and to another sort of outcome in 3. On bare oxides alone, it found a lower one in 4 of 7. "], "members": [{"member": "CH₃", "note": "F* + Ga(CH₃)₃ → CH₃* + GaF(CH₃)₂. Ga goes to a terminal F of the same Zr atom. The Ga–F bond is already made at the path's start, and its forming may have a barrier. In r²SCAN+rVV10 this path's own products lie 1.8 eV above the saddle. Its own record lists a doubt.", "r²SCAN+rVV10": -0.78, "HSE06-D3(BJ)": -0.69, "rev-vdW-DF2": -0.48, "RPBE": 0.53, "ωB97M-V": -0.75}, {"member": "Cl", "note": "F* + GaCl₃ → Cl* + GaFCl₂. Ga goes to a terminal F of the same Zr atom. The Ga–F bond is already made at the path's start, and its forming may have a barrier. In r²SCAN+rVV10 this path's own products lie 1.5 eV above the saddle.", "r²SCAN+rVV10": -0.86, "HSE06-D3(BJ)": -0.69, "rev-vdW-DF2": -0.45, "RPBE": 0.68, "ωB97M-V": -0.81}, {"member": "NMe₂", "note": "F* + Ga(NMe₂)₃ → NMe₂* + GaF(NMe₂)₂. NMe₂ is dimethylamide. Ga goes to a bridging F of the same Zr atom. The Ga–F bond is already made at the path's start, and its forming may have a barrier. The path starts after a move of one of the surface's F, whose barrier is unknown. In r²SCAN+rVV10 this path's own products lie 1.8 eV above the saddle. Its own record lists a doubt.", "r²SCAN+rVV10": -1.87, "HSE06-D3(BJ)": -1.5, "rev-vdW-DF2": -1.27, "RPBE": 0.95}], "agreement": {"margin": 0.03, "all methods but RPBE": {"on_each_member's_sign": {"agree": 3, "disagree": 0}, "on_each_pair's_order": {"agree": 2, "disagree": 0, "too_close_to_tell": 1}}, "all methods": {"on_each_member's_sign": {"agree": 0, "disagree": 3}, "on_each_pair's_order": {"agree": 0, "disagree": 3}}, "HSE06-D3(BJ) against r²SCAN+rVV10": {"on_each_member's_sign": {"agree": 3, "disagree": 0}, "on_each_pair's_order": {"agree": 2, "disagree": 0, "too_close_to_tell": 1}, "mean_difference": 0.21, "mean_absolute_difference_as_percent_of_the_mean_size": 17.9, "mean_absolute_difference_in_changes_between_members_as_percent_of_their_mean_size": 25.7}, "rev-vdW-DF2 against r²SCAN+rVV10": {"on_each_member's_sign": {"agree": 3, "disagree": 0}, "on_each_pair's_order": {"agree": 2, "disagree": 0, "too_close_to_tell": 1}, "mean_difference": 0.437, "mean_absolute_difference_as_percent_of_the_mean_size": 37.3, "mean_absolute_difference_in_changes_between_members_as_percent_of_their_mean_size": 27.5}, "ωB97M-V against r²SCAN+rVV10": {"on_each_member's_sign": {"agree": 2, "disagree": 0}, "on_each_pair's_order": {"agree": 1, "disagree": 0}, "mean_difference": 0.04, "mean_absolute_difference_as_percent_of_the_mean_size": 4.9, "mean_absolute_difference_in_changes_between_members_as_percent_of_their_mean_size": 25.0}, "RPBE against r²SCAN+rVV10": {"on_each_member's_sign": {"agree": 0, "disagree": 3}, "on_each_pair's_order": {"agree": 0, "disagree": 3}, "mean_difference": 1.89, "mean_absolute_difference_as_percent_of_the_mean_size": 161.5, "mean_absolute_difference_in_changes_between_members_as_percent_of_their_mean_size": 138.5}}}, {"quantity": "the adsorption energy, in eV", "methods_and_checks": ["A model of a step in thermal atomic layer etching. Materials and reagents are varied systematically, so this pair needn't be a known or workable etch. A star marks what is bound to the surface. Each gas is the one written molecule, though some would condense or form dimers, as those of Al and Ga do strongly. Plane-wave PAW DFT on slabs in the DFT code, with no zero-point terms. A learned potential proposed the structures, r²SCAN+rVV10 converged them, and any other method is a single point on those. This sort missed our check against the temperatures at which chlorosilanes begin to exchange Cl for F on fluoride powders, which tests only an order. Over 14 cases, the path's highest point over the free reagent in r²SCAN+rVV10 put 16 of 22 like pairs (73%) in the measured order, where the mark was 75% and chance gives 50%. No other reagent or sort of surface was tested. Si(CH₃)₄, which doesn't react, lay above SiCl₄ on 5 of the 5 fluorides that have both values, where the mark was 5 of 6. No single step's measured barrier was found. RPBE has no dispersion term, so can put a state that dispersion binds, as it does a large adsorbed molecule, far too high. The methods' agreement is therefore also counted without it. A search with twice the effort and another seed led DFT to a highest saddle or a product over 0.1 eV lower in 8 of 28 repeated cases (by up to 1.19 eV), and to another sort of outcome in 3. On bare oxides alone, it found a lower one in 4 of 7. "], "members": [{"member": "CH₃", "note": "F* + Ga(CH₃)₃ → CH₃* + GaF(CH₃)₂. The gas is bound as an adduct, by its Ga to the surface's F. Its own record lists a doubt.", "r²SCAN+rVV10": -0.95, "HSE06-D3(BJ)": -0.83, "rev-vdW-DF2": -0.65, "RPBE": 0.39, "ωB97M-V": -0.87}, {"member": "Cl", "note": "F* + GaCl₃ → Cl* + GaFCl₂. The gas is bound as an adduct, by its Ga to the surface's F.", "r²SCAN+rVV10": -1.31, "HSE06-D3(BJ)": -1.22, "rev-vdW-DF2": -0.93, "RPBE": 0.12, "ωB97M-V": -1.29}, {"member": "NMe₂", "note": "F* + Ga(NMe₂)₃ → NMe₂* + GaF(NMe₂)₂. NMe₂ is dimethylamide. The gas is bound as an adduct, by its Ga to the surface's F. Its own record lists a doubt.", "r²SCAN+rVV10": -2.65, "HSE06-D3(BJ)": -2.34, "rev-vdW-DF2": -2.02, "RPBE": 0.1}], "agreement": {"margin": 0.03, "all methods but RPBE": {"on_each_member's_sign": {"agree": 3, "disagree": 0}, "on_each_pair's_order": {"agree": 3, "disagree": 0}}, "all methods": {"on_each_member's_sign": {"agree": 0, "disagree": 3}, "on_each_pair's_order": {"agree": 2, "disagree": 0, "too_close_to_tell": 1}}, "HSE06-D3(BJ) against r²SCAN+rVV10": {"on_each_member's_sign": {"agree": 3, "disagree": 0}, "on_each_pair's_order": {"agree": 3, "disagree": 0}, "mean_difference": 0.173, "mean_absolute_difference_as_percent_of_the_mean_size": 10.6, "mean_absolute_difference_in_changes_between_members_as_percent_of_their_mean_size": 12.9}, "rev-vdW-DF2 against r²SCAN+rVV10": {"on_each_member's_sign": {"agree": 3, "disagree": 0}, "on_each_pair's_order": {"agree": 3, "disagree": 0}, "mean_difference": 0.437, "mean_absolute_difference_as_percent_of_the_mean_size": 26.7, "mean_absolute_difference_in_changes_between_members_as_percent_of_their_mean_size": 19.4}, "ωB97M-V against r²SCAN+rVV10": {"on_each_member's_sign": {"agree": 2, "disagree": 0}, "on_each_pair's_order": {"agree": 1, "disagree": 0}, "mean_difference": 0.05, "mean_absolute_difference_as_percent_of_the_mean_size": 4.4, "mean_absolute_difference_in_changes_between_members_as_percent_of_their_mean_size": 16.7}, "RPBE against r²SCAN+rVV10": {"on_each_member's_sign": {"agree": 0, "disagree": 3}, "on_each_pair's_order": {"agree": 2, "disagree": 0, "too_close_to_tell": 1}, "mean_difference": 1.84, "mean_absolute_difference_as_percent_of_the_mean_size": 112.4, "mean_absolute_difference_in_changes_between_members_as_percent_of_their_mean_size": 82.9}}}, {"quantity": "the reaction energy, in eV", "methods_and_checks": ["A model of a step in thermal atomic layer etching. Materials and reagents are varied systematically, so this pair needn't be a known or workable etch. A star marks what is bound to the surface. Each gas is the one written molecule, though some would condense or form dimers, as those of Al and Ga do strongly. Plane-wave PAW DFT on slabs in the DFT code, with no zero-point terms. A learned potential proposed the structures, r²SCAN+rVV10 converged them, and any other method is a single point on those. This sort missed our check against the temperatures at which chlorosilanes begin to exchange Cl for F on fluoride powders, which tests only an order. Over 14 cases, the path's highest point over the free reagent in r²SCAN+rVV10 put 16 of 22 like pairs (73%) in the measured order, where the mark was 75% and chance gives 50%. No other reagent or sort of surface was tested. Si(CH₃)₄, which doesn't react, lay above SiCl₄ on 5 of the 5 fluorides that have both values, where the mark was 5 of 6. No single step's measured barrier was found. RPBE has no dispersion term, so can put a state that dispersion binds, as it does a large adsorbed molecule, far too high. The methods' agreement is therefore also counted without it. A search with twice the effort and another seed led DFT to a highest saddle or a product over 0.1 eV lower in 8 of 28 repeated cases (by up to 1.19 eV), and to another sort of outcome in 3. On bare oxides alone, it found a lower one in 4 of 7. "], "members": [{"member": "CH₃", "note": "F* + Ga(CH₃)₃ → CH₃* + GaF(CH₃)₂. Its own record lists a doubt.", "r²SCAN+rVV10": 1.01, "HSE06-D3(BJ)": 0.98, "rev-vdW-DF2": 1.03, "RPBE": 1.15, "ωB97M-V": 1.03}, {"member": "Cl", "note": "F* + GaCl₃ → Cl* + GaFCl₂.", "r²SCAN+rVV10": 0.61, "HSE06-D3(BJ)": 0.6, "rev-vdW-DF2": 0.62, "RPBE": 0.72, "ωB97M-V": 0.64}, {"member": "NMe₂", "note": "F* + Ga(NMe₂)₃ → NMe₂* + GaF(NMe₂)₂. NMe₂ is dimethylamide. Its own record lists a doubt.", "r²SCAN+rVV10": -0.11, "HSE06-D3(BJ)": -0.12, "rev-vdW-DF2": -0.05, "RPBE": 0.22}], "agreement": {"margin": 0.03, "all methods but RPBE": {"on_each_member's_sign": {"agree": 3, "disagree": 0}, "on_each_pair's_order": {"agree": 3, "disagree": 0}}, "all methods": {"on_each_member's_sign": {"agree": 2, "disagree": 1}, "on_each_pair's_order": {"agree": 3, "disagree": 0}}, "HSE06-D3(BJ) against r²SCAN+rVV10": {"on_each_member's_sign": {"agree": 3, "disagree": 0}, "on_each_pair's_order": {"agree": 3, "disagree": 0}, "mean_difference": -0.0167, "mean_absolute_difference_as_percent_of_the_mean_size": 2.9, "mean_absolute_difference_in_changes_between_members_as_percent_of_their_mean_size": 1.8}, "rev-vdW-DF2 against r²SCAN+rVV10": {"on_each_member's_sign": {"agree": 3, "disagree": 0}, "on_each_pair's_order": {"agree": 3, "disagree": 0}, "mean_difference": 0.03, "mean_absolute_difference_as_percent_of_the_mean_size": 5.2, "mean_absolute_difference_in_changes_between_members_as_percent_of_their_mean_size": 4.5}, "ωB97M-V against r²SCAN+rVV10": {"on_each_member's_sign": {"agree": 2, "disagree": 0}, "on_each_pair's_order": {"agree": 1, "disagree": 0}, "mean_difference": 0.025, "mean_absolute_difference_as_percent_of_the_mean_size": 3.1, "mean_absolute_difference_in_changes_between_members_as_percent_of_their_mean_size": 2.5}, "RPBE against r²SCAN+rVV10": {"on_each_member's_sign": {"agree": 2, "disagree": 1}, "on_each_pair's_order": {"agree": 3, "disagree": 0}, "mean_difference": 0.193, "mean_absolute_difference_as_percent_of_the_mean_size": 33.5, "mean_absolute_difference_in_changes_between_members_as_percent_of_their_mean_size": 19.6}}}]}